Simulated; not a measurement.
{"formula": "PdCrSnO6", "space_group": "P4_2nm", "property": "altermagnetism and spin splitting", "method": {"name": "r²SCAN", "program": "dft", "known_error": "Its classing of a given order agreed with a second analysis for all 137 antiferromagnets in our tests, so it is as sure as the calculated order and structure."}, "notes": ["The values leave out spin–orbit coupling.", "The remaining notes are on the crystal's structure and ground state.", "r²SCAN can choose the wrong magnetic order, or give one to a crystal that really has none."], "caution": "The crystal's structure or ground state is in some doubt; see the notes after the results.", "values": {"is_altermagnet": false, "largest_spin_moment_within_a_sphere_μB": 1.7, "best_other_order_less_best_altermagnet_meV_per_magnetic_atom": -12}, "structure": {"cell": {"a": 4.562, "c": 9.26}, "sites": [["Pd", "2a", 0, 0, 0], ["Cr", "2a", 0, 0, 0.3348], ["Sn", "2a", 0, 0, 0.6662], ["O", "4c", 0.185, 0.185, 0.1728], ["O", "4c", 0.1931, 0.1931, 0.4927], ["O", "4c", 0.2049, 0.2049, 0.8359]], "relaxed_in": "r²SCAN", "starting_structure": "a calculated one from the Alexandria database"}, "ground_state": {"method": "r²SCAN", "program": "dft", "energy_above_hull_meV_per_atom": 69, "magnetic_order": "antiferromagnetic"}, "notes_on_the_results": {"notes": ["In the calculated order, spins are opposed in all of the Cr–Cr pairs at 4.56 Å and in half at 5.64 Å. The real crystal's pattern can be another.", "It isn't an altermagnet, since a translation takes one spin's atoms to the other's, which makes the two spins' bands the same at every k-point. Of the orders that were searched, the best altermagnet lies 12 meV per Cr higher. That compares the best order of each sort on the structure and k-points of the search's rougher runs, and so leaves out what each gains by relaxing.", "The remaining notes are on the crystal's structure and ground state.", "Without a U, the gap in r²SCAN of a compound with moments on an open d shell can be several times too narrow."]}}